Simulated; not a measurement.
{"formula": "GaAl2N3", "space_group": "Cc", "property": "doping limits", "method": {"name": "r²SCAN supercells of the charged native defects, at one k-point, corrected for their size, and set against HSE06's band edges", "program": "VASP 6.6.1, with our DFT code for the band edges and the permittivity, and pydefect 0.10.1 for the correction", "known_error": "Where two crystals' limits differed by 0.75 eV or more, the one with the lower value had reached the higher measured carrier density in 26 of 26 p-type pairs, mostly against three oxides, and 36 of 47 n-type ones, and in wide gaps the limits can be too hopeful by 0.7 eV or more."}, "notes": ["The limits are from vacancies of Ga, Al and N; interstitial Ga, Al and N; the antisites N on Ga, N on Al, Ga on N, Al on N and Ga on Al. Net charges are in brackets, with any spin. With its electrons paired, each is taken at its usual charges, or, if it has none, at growing charges of both signs, up to one that is too great for it, and beyond 4 only as far as its ions' full charges lead. Unpaired electrons are tried where one of those states has a level for them. A listed state needn't be the defect's stable one anywhere in the gap, and at a high charge may include carriers that the host traps beside it. The supercell has 96 atoms, and its images lie 10.8 Å apart. There, at one mean-value k-point, away from Γ, VASP relaxed 170 defect structures with PBEsol, and then, with r²SCAN, each defect's best at each charge that it held. A relaxation stops, often at its first step in the second functional, once it is predicted to gain under 4 meV more in the first or 8 meV in the second, and that gain is counted. One that runs out of steps may have up to 50 meV left. The size correction (after Kumagai and Oba) uses a static permittivity of 8.5 to 8.6 by axis.", "A limit is the Fermi level at which the first of these native defects costs nothing, and says nothing of whether a dopant dissolves or is shallow.", "The remaining notes are on the crystal's structure and ground state.", "The gap in r²SCAN is typically 20 to 30% too narrow, by our tests."], "caution": "Some of these results are doubtful; see the notes after them.", "structure": {"cell": {"a": 5.403, "b": 9.359, "c": 5.404, "beta": 109.48}, "sites": [["Ga", "4a", 0, 0.0844, 0], ["Al", "4a", 0, 0.2512, 0.4998], ["Al", "4a", 0.4993, 0.0831, 0.4998], ["N", "4a", 0.3692, 0.4123, 0.118], ["N", "4a", 0.3716, 0.245, 0.6281], ["N", "4a", 0.3837, 0.083, 0.1286]], "relaxed_in": "r²SCAN", "starting_structure": "a calculated one from the Alexandria database"}, "values": {"host_band_gap_eV": 4.57, "p_type_limit_above_valence_band_eV": 0.3, "n_type_limit_below_conduction_band_eV": -0.58, "growth_for_these_limits": "the best for each doping"}, "ground_state": {"method": "r²SCAN", "program": "our DFT code", "energy_above_hull_meV_per_atom": 18, "magnetic_order": "none"}, "notes_on_the_results": {"notes": ["Aligned by the mean electrostatic potential, HSE06's valence-band top lies 0.64 eV below r²SCAN's, and its conduction-band bottom 0.06 eV above r²SCAN's, whose gap is 3.87 eV with the supercell's settings. The chemical potentials are bounded by the crystal's competing phases, calculated in our DFT code with r²SCAN at 0 K, and by N₂ at 1000 K and 1 bar, with free energies from CODATA and the NIST-JANAF tables. Any lower form of its own formula is ignored. These energies put the crystal 18 meV per atom above its competing phases of other formulas, which is within the functional's error, so it is taken as level with them, which narrows the chemical potentials' range or fixes them.", "p-type limit: 0.30 eV, counted from the valence-band top into the gap. With the Fermi level there, interstitial Al (3+) costs nothing. This is with chemical potentials, counted from the elements at 0 K, of −0.28 eV for Ga, −2.23 eV for Al and −1.03 eV for N, in equilibrium with N₂ gas at 1000 K and 1 bar, solid AlN from the Materials Project and solid GaN from the Materials Project.", "In that growth, with the Fermi level at the valence-band top, the formation energies, in the order in which the donors would pin it, are −0.91 eV for interstitial Al (3+), −0.89 eV for the N vacancy (3+), −0.36 eV for the N vacancy (2+, spin 1/2), 0.07 eV for interstitial Ga (3+), 0.38 eV for Ga on N (4+), 1.23 eV for Al on N (4+), 0.43 eV for the N vacancy (+), 2.51 eV for Al on N (5+, spin 1/2), 4.12 eV for Al on N (6+), 2.23 eV for Ga on N (3+, spin 1/2), 2.79 eV for Al on N (3+, spin 1/2), 2.85 eV for interstitial N (3+), 2.87 eV for interstitial Al (2+, spin 1/2), 2.93 eV for interstitial Ga (2+, spin 1/2), 2.94 eV for interstitial N (2+, spin 1/2), 3.60 eV for Ga on N (2+, spin 1), 4.95 eV for Al on N (2+), 5.65 eV for N on Al (2+), 6.02 eV for N on Ga (2+), 3.57 eV for interstitial N (+, spin 1), 5.36 eV for Ga on N (+, spin 3/2), 5.96 eV for interstitial Ga (+), 6.84 eV for N on Al (+, spin 1/2), 7.08 eV for N on Ga (+, spin 1/2) and 7.82 eV for Al on N (+, spin 1/2). Where a defect costs more at a greater charge, by these energies it never takes that charge with the Fermi level in the gap. Interstitial Al (3+) has 4 N at 1.82 Å.", "n-type limit: −0.58 eV, counted from the conduction-band bottom into the gap, and so inside the band. Only with the Fermi level there would the Ga vacancy (3−) cost nothing. This is with chemical potentials, counted from the elements at 0 K, of 0.00 eV for Ga, −1.96 eV for Al and −1.31 eV for N, in equilibrium with elemental Ga, solid AlN from the Materials Project and solid GaN from the Materials Project.", "In that growth, with the Fermi level at the conduction-band bottom, the formation energies, in the order in which the acceptors would pin it, are 1.74 eV for the Ga vacancy (3−), 1.97 eV for the Al vacancy (3−), 4.60 eV for the N vacancy (3−), 6.22 eV for the N vacancy (4−, spin 1/2), 3.16 eV for the Ga vacancy (2−, spin 1/2), 3.34 eV for the Al vacancy (2−, spin 1/2), 3.63 eV for the N vacancy (2−, spin 1/2), 5.59 eV for interstitial N (3−), 12.03 eV for N on Ga (6−), 10.05 eV for N on Ga (5−, spin 1/2), 8.13 eV for N on Ga (4−), 8.42 eV for N on Al (4−), 12.71 eV for N on Al (6−), 6.98 eV for N on Ga (3−, spin 1/2), 9.69 eV for Ga on N (4−), 7.32 eV for N on Al (3−, spin 1/2), 5.68 eV for interstitial N (2−, spin 1/2), 6.23 eV for Ga on N (2−), 12.55 eV for Al on N (4−), 3.25 eV for the N vacancy (−), 7.38 eV for N on Ga (2−), 11.36 eV for Al on N (3−, spin 1/2), 7.78 eV for N on Al (2−), 4.51 eV for interstitial N (−), 10.06 eV for Al on N (2−), 6.47 eV for Ga on N (−, spin 1/2), 7.85 eV for N on Ga (−, spin 1/2), 8.10 eV for N on Al (−, spin 1/2) and 10.05 eV for Al on N (−, spin 1/2). Where a defect costs more at a greater charge, by these energies it never takes that charge with the Fermi level in the gap. Around the Ga vacancy (3−), its 4 nearest N (at first 1.95 Å away) move about 0.15 Å outwards.", "HSE06 often falls short in a gap this wide. DD-RSH-CAM, a hybrid whose exact exchange follows the crystal's screening in r²SCAN, puts the band edges 5.3 eV apart, by our DFT code and without spin–orbit coupling. With its edges in place of HSE06's, the same defects would give a p-type limit of 0.84 eV and an n-type limit of −0.34 eV. In our tests on four oxides and nitrides, published n-type limits lay within about 0.2 eV of DD-RSH-CAM's, and three p-type ones between the two hybrids'.", "N on Ga (4+), N on Ga (3+), N on Al (4+), N on Al (3+), Ga on N (6+) and Ga on N (5+) are left out, since each doesn't hold that charge here, and takes electrons from the valence band or from distant atoms. N on Al (5−), Ga on N (3−), Ga on Al (2−) and Ga on Al (−) are left out, since each doesn't hold that charge here, and gives electrons to the conduction band or to distant atoms. Whether a defect holds a charge was tested only in PBEsol or r²SCAN, so a state that is left out might be held with the Fermi level between r²SCAN's band edge and HSE06's. Both limits lie beyond r²SCAN's own band edges, so such a state could pin the Fermi level sooner. A hole or an electron in a wide orbital that is made of a band's own states is taken to move with that band's edge from r²SCAN to HSE06. The formation energies above include that change, which is 0.06 eV for Al on N (3−, spin 1/2).", "The remaining notes are on the crystal's structure and ground state.", "Another structure of this formula, one from the Materials Project in space group Cm, lies 12 meV per atom below the crystal."]}, "run_times": {"this_property": ["Our DFT code, r²SCAN single point (12 atoms, 80 k-points): 8 s on 4 vCPUs (AMD EPYC).", "Our DFT code, HSE06 single point with band energies (12 atoms, 36 k-points, bands at 1 k-point): 21 s on 16 vCPUs (AMD EPYC).", "Our DFT code, r²SCAN single point with band energies (12 atoms, 135 k-points, bands at 4 k-points): 12 s on 4 vCPUs (AMD EPYC).", "Our DFT code, r²SCAN DFPT Γ-point phonons, permittivity and Born charges with their ground state (12 atoms, 80 k-points, further k-points of its own for the field's response): 26 s on 16 vCPUs (AMD EPYC).", "pydefect, finite-size charge corrections, 227 runs: 2 to 4 s each on 4 vCPUs, summing to 9.8 min.", "Our DFT code, r²SCAN DFPT permittivity and Born charges with their ground state (12 atoms, 80 k-points, further k-points of its own for the field's response): 24 s on 16 vCPUs (Intel Xeon).", "Our DFT code, RPA@r²SCAN dielectric matrix at one q-point with its ground state (12 atoms, 5 k-points, 1,156 empty bands, 150 eV screening cutoff): 19 s on 16 vCPUs (AMD EPYC).", "Our DFT code, DD-RSH-CAM single point (12 atoms, 36 k-points): 33 s on 16 vCPUs (AMD EPYC).", "Our DFT code, DD-RSH-CAM's screened stand-in single point with band energies (12 atoms, 36 k-points, bands at 1 k-point): 29 s on 16 vCPUs (AMD EPYC).", "Its runs, timed or not, include those on the perfect crystal, and any on an element, but not those behind its hull of competing phases."]}}